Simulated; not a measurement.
{"formula": "La3V2N6", "space_group": "I4/mmm", "property": "thermal expansion", "method": {"name": "the quasi-harmonic approximation to first order (Grüneisen's relation), by finite displacements in r²SCAN", "program": "The DFT code for the forces and stresses, with our own scripts for the phonons and their sums", "known_error": "In our test of r²SCAN on 24 metals, mostly elements, the mean coefficient near 300 K was typically 10% from the measured one, and nine in ten were within 27%, while along an axis r²SCAN and PBEsol differed by up to 7 × 10⁻⁶/K in seven metals, and by 17 in a layered one."}, "notes": ["The phonons are frozen waves at 2 special wavevectors, in supercells of up to 44 atoms, with the crystal pulled and pushed by up to 0.8%.", "The modes and the stiffness are kept as at 0 K, so above 300 K a real crystal's coefficient usually rises further than these do.", "The full quasi-harmonic approximation, which lets the crystal soften as it swells, is no surer than the first order. Here the full approximation takes each frequency as a straight line in the strain. In our test on seven cubic crystals, a fifth to a third of its rise over the first-order value came from that simplification.", "The listed modes are at the volume of 0 K, and their Grüneisen parameters are for pressure from all sides. A single mode's is less sure than a group's, above all at a low frequency.", "In a metal the axes are much less sure than their mean.", "Left out are defects, melting and other changes of phase, and any anharmonicity beyond the modes' shift with strain.", "A mean coefficient is over the directions, and at one temperature unless a range is named. The bulk moduli are Reuss's bound. Those at 0 and 300 K are the static lattice's at those temperatures' volumes, so they have only the softening that comes from swelling. The modes are grouped by frequency, and their Grüneisen parameters are weighted by heat capacity. Those, the thermal pressures and any compliances are at the volume of 0 K with zero-point motion, and the mean coefficient is the thermal pressure over three times the modulus there.", "Wavevectors q are in the reciprocal axes of the conventional cell."], "values": {"mean_linear_expansion_at_300_K_1e-6_per_K": 8.8, "expansion_by_axis_at_300_K_1e-6_per_K": {"a": 8.5, "b": 8.5, "c": 9.5}, "thermal_pressure_by_axis_at_300_K_MPa_per_K": {"a": 4.3, "b": 4.3, "c": 4.1}, "compliances_at_0_K_per_TPa": {"S11 + S12": 2.82, "S13": -0.87, "S33": 4.14}, "mean_linear_expansion_by_temperature_1e-6_per_K": {"100 K": 4.6, "200 K": 7.6, "300 K": 8.8, "400 K": 9.4, "500 K": 9.7, "700 K": 10.0, "1000 K": 10.2, "1300 K": 10.3}, "mean_linear_expansion_from_300_to_1000_K_1e-6_per_K": 9.8, "fully_quasi_harmonic_expansion_at_300_K_1e-6_per_K": 9.3, "mean_gruneisen_parameter_at_300_K": 1.76, "mean_frequency_by_third_of_the_modes_cm-1": {"lowest": 132, "middle": 299, "highest": 541}, "gruneisen_parameter_by_third_of_the_modes": {"lowest": 2.2, "middle": 1.8, "highest": 0.9}, "part_of_mean_expansion_by_third_of_the_modes_1e-6_per_K": {"lowest": 4.5, "middle": 3.1, "highest": 1.2}, "thermal_pressure_at_300_K_MPa_per_K": 4.2, "zero_point_swelling_percent_of_volume": 0.59, "volume_at_300_K_Å3_per_atom": 13.98, "density_at_300_K_g_per_cm3": 6.51, "static_bulk_modulus_GPa": 163, "bulk_modulus_at_0_K_GPa": 159, "bulk_modulus_at_300_K_GPa": 155, "heat_capacity_at_constant_pressure_at_300_K_J_per_K_mol_atoms": 20.4, "specific_heat_at_300_K_J_per_g_K": 0.372, "electrons_part_of_heat_capacity_J_per_K_mol_atoms": 0.2, "calculated_wavevectors": [{"at": "q = (1/4, 0, 1/4)", "percent_of_zone": 50.0, "modes_as_cm-1_and_gruneisen_parameter": [[73, 1.6], [82, 1.7], [103, 2.0], [106, 1.7], [111, 2.4], [112, 2.3], [119, 1.9], [141, 2.5], [149, 2.7], [187, 2.94], [198, 2.05], [202, 2.21], [220, 2.22], [238, 1.66], [244, 1.27], [263, 2.67], [269, 2.68], [296, 1.95], [322, 1.63], [360, 1.35], [376, 1.56], [377, 1.29], [391, 0.9], [399, 0.7], [421, 1.46], [484, 0.69], [486, 0.58], [526, 1.32], [531, 1.31], [580, 1.3], [592, 1.35], [667, 0.48], [721, 0.21]]}, {"at": "q = (1/2, 1/4, 1/4)", "percent_of_zone": 50.0, "modes_as_cm-1_and_gruneisen_parameter": [[104, 2.8], [105, 3.5], [111, 2.3], [118, 2.6], [123, 2.5], [131, 2.1], [138, 1.4], [139, 2.1], [148, 1.9], [205, 2.0], [208, 2.05], [227, 1.98], [233, 1.95], [267, 1.57], [268, 1.82], [280, 2.56], [306, 2.28], [334, 1.43], [338, 1.32], [377, 1.54], [384, 1.45], [413, 0.39], [421, 0.53], [437, 0.56], [444, 0.47], [468, 1.94], [469, 1.92], [555, 0.92], [585, 0.91], [635, 0.99], [637, 0.99], [711, 0.9], [723, 0.93]]}]}, "measured": ["Measured: volume 14.01 Å³/atom (diffraction)."], "structure": {"cell": {"a": 3.898, "c": 20.021}, "sites": [["La", "2a", 0, 0, 0], ["La", "4e", 0, 0, 0.1774], ["V", "4e", 0, 0, 0.3964], ["N", "4e", 0, 0, 0.3071], ["N", "8g", 0, 0.5, 0.0872]], "relaxed_in": "r²SCAN", "starting_structure": "a measured one from the Crystallography Open Database"}, "ground_state": {"method": "r²SCAN", "program": "dft", "energy_above_hull_meV_per_atom": 0, "magnetic_order": "none"}, "notes_on_the_results": {"notes": ["As a check, another set that samples the zone more coarsely (2 special wavevectors, in supercells of up to 44 atoms) gives a mean coefficient of 9.2 × 10⁻⁶/K and a mean Grüneisen parameter of 1.82, both at 300 K. Along an axis the two sets' coefficients differ by up to 0.5 × 10⁻⁶/K. Both sets were chosen by the learned potential PET-OMat, which gives 11.2 × 10⁻⁶/K for the mean coefficient at 300 K, on a structure that the potential relaxed and DFT didn't.", "In the coarser set of wavevectors, the Grüneisen parameters of the groups of modes differ by up to 0.10, and their mean frequencies by up to 1%.", "No mode at these wavevectors has a negative Grüneisen parameter.", "In DFT the crystal has no imaginary mode at the wavevectors that were calculated for these numbers, near the volume that zero-point motion gives it. The electrons are smeared by 0.25 eV, which can hide an instability that comes from states near the Fermi level. The crystal is stable throughout the zone in the learned potential PET-OMat, on a structure that the potential relaxed and DFT didn't. But in the learned potential PET-MAD, which relaxes the structure in place of DFT, the crystal has an imaginary mode of 145i cm⁻¹ at rest or under a slight strain. None of the distortions that DFT tried, which a separate search in learned potentials chose and which were frozen in with nothing relaxed, lowers its energy by as much as 0.3 meV per atom. If it has a very soft mode after all, so few wavevectors miss what that adds.", "A separate calculation of its harmonic spectrum, by frozen waves, found no imaginary mode at its own wavevectors."]}, "run_times": {"this_property": ["The learned potential PET-MAD, relaxation, and quasi-harmonic phonons in supercells (11-atom unit cell): 2.0 min on 4 vCPUs (AMD EPYC).", "The learned potential PET-OMat, relaxation, and quasi-harmonic phonons in supercells (11-atom unit cell): 86 s on 4 vCPUs (AMD EPYC).", "The learned potential PET-MAD, search for soft phonons and shears in small supercells, with nothing relaxed (11-atom unit cell, 4 irreducible q-points): 46 s on 4 vCPUs (AMD EPYC).", "The learned potential PET-OMat, search for soft phonons and shears in small supercells, with nothing relaxed (11-atom unit cell, 4 irreducible q-points): 28 s on 4 vCPUs (AMD EPYC).", "r²SCAN single point, 177 runs: from 9 s (22 atoms, 324 k-points) to 2.5 min (44 atoms, 60 k-points) on 16 vCPUs, summing to 3.3 h.", "r²SCAN single point, 18 runs (11 atoms, 512 k-points): 29 to 51 s each on 4 vCPUs (Intel Xeon), summing to 12 min.", "r²SCAN single point (22 atoms, 324 k-points): 24 s on 4 vCPUs (Intel Xeon 6975P-C).", "Together these used 53 vCPU-hours."]}}